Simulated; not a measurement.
{"formula": "C16H14INO", "space_group": "P2_1", "property": "effective masses", "method": {"name": "r²SCAN+rVV10 without spin–orbit coupling or phonons, as the bare bands' conductivity masses, averaged over each edge's carriers at 300 K", "program": "The DFT code and BoltzTraP2 26.3.1"}, "notes": ["A carrier's mass is the harmonic mean over directions.", "The distance to the next band is the least at one k-point, among the states within 0.1 eV of the edge.", "A density-of-states mass gives the effective density of states at 300 K, and can lie under the conductivity mass where a band isn't parabolic.", "Spin–orbit coupling on its heavy atoms can change the masses markedly.", "Values are capped at 50 mₑ. A heavier mass is only rough, and the interpolation's noise can make it far too light.", "Coordinates of k are in the reciprocal axes of the conventional cell.", "The remaining notes are on the crystal's structure and ground state.", "In a crystal of molecules, the gap in r²SCAN+rVV10 was typically 35 to 45% narrower than by G₀W₀ in our tests."], "structure": {"cell": {"a": 7.119, "b": 9.226, "c": 10.822, "beta": 97.34}, "sites": [["C", "2a", 0.0027, 0, 0.3585], ["C", "2a", 0.0065, 0.5136, 0.4204], ["C", "2a", 0.043, 0.6041, 0.7333], ["C", "2a", 0.1184, 0.0366, 0.4842], ["C", "2a", 0.1204, 0.4965, 0.3479], ["C", "2a", 0.1374, 0.5598, 0.8475], ["C", "2a", 0.1398, 0.3198, 0.7669], ["C", "2a", 0.1844, 0.4145, 0.866], ["C", "2a", 0.2602, 0.486, 0.2664], ["C", "2a", 0.2929, 0.9362, 0.5072], ["C", "2a", 0.3151, 0.6113, 0.2068], ["C", "2a", 0.3511, 0.3544, 0.2475], ["C", "2a", 0.4367, 0.9619, 0.4167], ["C", "2a", 0.459, 0.6059, 0.1322], ["C", "2a", 0.4505, 0.9748, 0.8838], ["C", "2a", 0.4955, 0.3487, 0.1727], ["H", "2a", 0.0043, 0.7162, 0.7151], ["H", "2a", 0.1111, 0.243, 0.5359], ["H", "2a", 0.1716, 0.6378, 0.922], ["H", "2a", 0.1771, 0.2057, 0.7746], ["H", "2a", 0.2436, 0.8238, 0.5026], ["H", "2a", 0.2454, 0.7133, 0.2208], ["H", "2a", 0.2538, 0.3758, 0.9547], ["H", "2a", 0.3124, 0.2582, 0.2957], ["H", "2a", 0.3574, 0.9571, 0.6024], ["H", "2a", 0.3738, 0.9484, 0.3197], ["H", "2a", 0.4336, 0.7467, 0.8389], ["H", "2a", 0.4469, 0.3845, 0.5651], ["H", "2a", 0.4957, 0.0711, 0.4275], ["H", "2a", 0.5002, 0.7039, 0.0875], ["O", "2a", 0.1831, 0.1814, 0.4838], ["N", "2a", 0.0489, 0.3613, 0.6573], ["I", "2a", 0.2273, 0.9718, 0.9935]], "relaxed_in": "r²SCAN+rVV10", "starting_structure": "a measured one from the Crystallography Open Database"}, "values": {"electron_mass_mₑ": 4.4, "electron_masses_by_direction_mₑ": {"at 10° from [10−1]": 2.5, "along b": 5.6, "at 13° from [101]": 11}, "electron_density_of_states_mass_mₑ": 4.0, "effective_density_of_conduction_states_at_300_K_per_cm3": 2e+20, "conduction_bottom_at": "Γ", "distance_to_the_next_conduction_band_eV": 0.0, "hole_mass_mₑ": 16, "hole_masses_by_direction_mₑ": {"at 11° from a": 6.9, "at 11° from the normal to the ab plane": 28, "along b": "over 50"}, "hole_density_of_states_mass_mₑ": 13, "effective_density_of_valence_states_at_300_K_per_cm3": 1.2e+21, "valence_top_at": "zone-boundary point k = (0, 0, 0.5)", "distance_to_the_next_valence_band_eV": 0.0}, "ground_state": {"method": "r²SCAN+rVV10", "program": "dft", "energy_above_hull_meV_per_atom": 274, "magnetic_order": "none"}, "notes_on_the_results": {"notes": ["Holes, whose edge lies at the zone-boundary point k = (0, 0, 0.5): 6.86 mₑ at 11° from a, 27.7 at 11° from the normal to the ab plane and 110 along b, with a harmonic mean of 15.7. Their density-of-states mass, with all bands and valleys, is 13.0 mₑ. At the edge's own wavevector, the next band lies 0.01 eV lower. Among the states within 0.1 eV of the edge, that vertical distance falls to zero."], "on_the_method": {"known_error": "We have no test on crystals of molecules or on bands as narrow as its electrons' and holes', whose masses depend strongly on the functional, and whose real carriers often hop as small polarons."}}, "run_times": {"this_property": ["r²SCAN+rVV10 single point with band energies, 5 runs (66 atoms, 16 k-points): from 33 s (bands at 32 k-points) to 3.8 min (bands at 320 k-points) on 16 vCPUs (Intel Xeon), summing to 11 min.", "BoltzTraP2, band interpolation and Boltzmann transport (66 atoms, 6 bands, 315 irreducible k-points): 5 s on 4 vCPUs (AMD EPYC).", "Together these used 2.9 vCPU-hours."]}}